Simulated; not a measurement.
{"subject": "Segregation of As in place of Si to the coincidence interface of B20 CoSi(001) with O-terminated α-quartz SiO2(0001)", "series": ["Guests in place of Si at the coincidence interface of B20 CoSi(001) with O-terminated α-quartz SiO2(0001), in which the guest changes", "As in place of Si at the interfaces of CoSi (B20), in which the other material or the faces that meet changes"], "method": "Plane-wave PAW r²SCAN, at a cutoff of 540 eV, with no spin–orbit coupling, zero-point energy or entropy. The periodic cell has 281 sites and one guest for every 1.54 nm² of the interface, 8.8 Å from its images. Its size is fixed, and its second interface, whose atoms are held, is 11.4 Å away across the CoSi. The learned potential PET-MAD proposed forms at the interface from 100 starts. r²SCAN relaxed 7 of those forms, mostly the likeliest to be lowest. The perfect crystal, in a cell of 128 sites, was searched likewise. Throughout, the perfect crystal included, the guest replaces one Si atom. It may prefer another sort of site, which isn't compared here. A guest beside a vacancy wasn't tried, and a large one may lie lower there. Nor was it tried on the sites of the SiO2 or inside that, where it may lie lower. Relaxations ran to 0.015 eV/Å, looser than the program's default, on 3 k-points with a Gaussian smearing of 0.25 eV. Each energy is a single point on 18 k-points, at a smearing of 0.15 eV, with a search for lower electronic states, extrapolated to no smearing. In those the program solves a few k-points and interpolates to the rest, which isn't its default, and the search's trials take a coarser mesh. The other cells' meshes are about as dense. The other methods are such single points on r²SCAN's lowest structures, scaled to their own volume of CoSi: PBEsol (510 eV, lengths × 1.0007) and RPBE (510 eV, lengths × 1.0174). Neighbours are an element's atoms up to 1.25 times as far as its nearest. A segregation energy is a form's energy less that of the guest's lowest form in the perfect crystal, so a negative one means that the interface binds it. Whether the guest would dissolve or precipitate isn't tested.", "known_errors": "In our tests on 6 cases at interfaces, twice the area moved the lowest segregation energy by 0.04 eV on average (8% of the mean size, and at most 0.11 eV), and the change in the work of separation by 0.07 eV on average (8% of the mean size, and at most 0.18 eV). Harder searches on other potentials found a form over 0.05 eV lower, in the bulk or at the interface, in none of 20 random cases, and on the faces in 4 of 20. None of those tests had a compound wire or SiO2. ", "lab_check": "Too few measurements could be compared to pass or fail our segregation energies at interfaces. Against the only one, a loosely measured enthalpy at Al's interface with Al₂O₃, r²SCAN bound the guest too weakly, by 57% of the measured size.", "clean_interface": {"method": "r²SCAN", "surface_cells_of_wire_and_partner": [8, 7], "angle_between_their_shortest_lattice_vectors_deg": 0.0, "wire_strain_percent": 0, "partner_principal_strains_percent": [2.9, 1.8], "wire_thickness_A": 11.4, "partner_thickness_A": 11.0, "wire_atoms_in_a_full_layer": 32, "wire_atoms_added_at_the_interface": 2, "wires_outer_layers": [{"atoms": 34, "spacing_from_the_partners_first_layer_A": 1.99}], "pairs_across_the_interface": {"Co-O": {"shortest_A": 1.89, "within_2.3_A": {"pairs_per_nm2": 2.6, "mean_A": 2.13}}, "Co-Si": {"shortest_A": 3.05}, "Si-O": {"shortest_A": 1.63, "within_2.12_A": {"pairs_per_nm2": 9.1, "mean_A": 1.69}}, "Si-Si": {"shortest_A": 2.9}}, "work_of_separation_J_m2": 4.88, "parted_face": "The faces keep the interface's own arrangement or number of atoms, so they aren't both perfect.", "work_of_adhesion_against_a_perfect_face_J_m2": 4.32, "work_of_parting_one_layer_within_the_wire_J_m2": 3.19, "bonds_that_the_partners_bare_face_formed_A": {"O-O": [1.45, 1.45, 1.46, 1.61]}, "partner": "Every layer of it has distorted, by 0.24 to 0.76 Å.", "doubts": ["Some of these results are doubtful; see the notes after them."], "found_by": "learned potentials' searches over translations and the number of the wire's formula units, with the lowest forms relaxed in r²SCAN. The orientation and termination were chosen, and the interface was kept sharp.", "antisites": "The clean interface already has Si on a site of the crystal's Co (0.2 Å from the plane) and Co on a site of the crystal's Si (1.7 Å from the plane). Sites here are named by their atoms in the clean cell. So a guest or vacancy in such an atom's place is really on the other sublattice, and its binding includes that antisite's removal, while the other element in its place restores the crystal's order.", "notes_on_the_results": {"doubts": ["It has an electronic state 2.21 eV a cell below the one in which it was relaxed."]}}, "doubts": ["Some of these results are doubtful; see the notes after them."], "in_the_perfect_crystal": [{"form": "in place of Si", "r²SCAN": {"site_without_the_guest": {"neighbours": "7 Co at a mean 2.35 Å and 6 Si at a mean 2.71 Å", "Voronoi_volume_A3": 10.6}, "guest_to_neighbours_A": {"Co": [2.31, 2.32, 2.32, 2.32, 2.41, 2.41, 2.41], "Si": [2.76, 2.76, 2.76, 2.77, 2.77, 2.77]}, "guest_Voronoi_volume_A3": 10.9, "largest_move_of_the_host_A": 0.06, "guest_Bader_charge_e": -0.19}}], "at_the_interface": [{"form": "in place of Si, 1.2 Å from the plane", "such_places_per_nm2": 0.65, "r²SCAN": {"site_without_the_guest": {"neighbours": "5 Co at a mean 2.32 Å, 1 O at a mean 2.46 Å and 3 Si at a mean 2.62 Å", "Voronoi_volume_A3": 13.6}, "guest_to_neighbours_A": {"Co": [2.33, 2.33, 2.41, 2.44, 2.5], "Si": [2.62, 2.82], "O": [2.98, 3.22, 3.62]}, "guest_Voronoi_volume_A3": 17.5, "largest_move_of_the_host_A": 0.83, "guest_Bader_charge_e": -0.18, "segregation_energy_eV": -1.44}}, {"form": "in place of Si, 1.7 Å from the plane", "such_places_per_nm2": 0.65, "r²SCAN": {"site_without_the_guest": {"neighbours": "6 Co at a mean 2.40 Å and 5 Si at a mean 2.90 Å", "Voronoi_volume_A3": 14.6}, "guest_to_neighbours_A": {"Co": [2.31, 2.39, 2.45, 2.45, 2.5, 2.83], "Si": [2.71, 2.88, 3.11, 3.14, 3.21]}, "guest_Voronoi_volume_A3": 15.8, "largest_move_of_the_host_A": 0.32, "guest_Bader_charge_e": -0.25, "segregation_energy_eV": -1.23}}, {"form": "in place of Si, 1.3 Å from the plane", "such_places_per_nm2": 0.65, "r²SCAN": {"site_without_the_guest": {"neighbours": "5 Co at a mean 2.31 Å, 3 Si at a mean 2.58 Å and 2 O at a mean 3.05 Å", "Voronoi_volume_A3": 14.1}, "guest_to_neighbours_A": {"Co": [2.29, 2.32, 2.37, 2.5, 2.61], "Si": [2.62, 2.68, 2.73], "O": [2.79, 3.14]}, "guest_Voronoi_volume_A3": 15.6, "largest_move_of_the_host_A": 0.31, "guest_Bader_charge_e": -0.23, "segregation_energy_eV": -1.11}}, {"form": "in place of Si, 1.5 Å from the plane (the roomiest site)", "such_places_per_nm2": 0.65, "r²SCAN": {"site_without_the_guest": {"neighbours": "4 Co at a mean 2.31 Å and 3 Si at a mean 2.68 Å", "Voronoi_volume_A3": 15.7}, "guest_off_that_site_A": 0.32, "guest_to_neighbours_A": {"Co": [2.27, 2.35, 2.45, 2.5], "Si": [2.58, 2.73, 3.0], "O": [2.98, 3.48, 3.61]}, "guest_Voronoi_volume_A3": 17.1, "largest_move_of_the_host_A": 0.28, "guest_Bader_charge_e": -0.24, "segregation_energy_eV": -1.07}}, {"form": "in place of Si, 1.7 Å from the plane", "such_places_per_nm2": 0.65, "r²SCAN": {"site_without_the_guest": {"neighbours": "5 Co at a mean 2.38 Å and 5 Si at a mean 2.67 Å", "Voronoi_volume_A3": 14.5}, "guest_to_neighbours_A": {"Co": [2.33, 2.36, 2.46, 2.55, 2.77], "Si": [2.46, 2.6, 2.92, 2.97, 3.05], "O": [3.21, 3.39, 3.86]}, "guest_Voronoi_volume_A3": 16.5, "largest_move_of_the_host_A": 0.23, "guest_Bader_charge_e": -0.28, "segregation_energy_eV": -0.91}}, {"form": "in place of Si, 1.0 Å from the plane", "such_places_per_nm2": 0.65, "r²SCAN": {"site_without_the_guest": {"neighbours": "1 O at a mean 1.87 Å, 5 Co at a mean 2.37 Å and 5 Si at a mean 2.75 Å", "Voronoi_volume_A3": 11.6}, "guest_to_neighbours_A": {"Co": [2.25, 2.32, 2.44, 2.45, 2.5], "O": [2.71, 3.05], "Si": [2.74, 2.78, 2.78, 3.01, 3.29]}, "guest_Voronoi_volume_A3": 15.7, "largest_move_of_the_host_A": 0.91, "guest_Bader_charge_e": -0.15, "segregation_energy_eV": -0.75}}, {"form": "in place of Si, 3.2 Å from the plane (the tightest site)", "such_places_per_nm2": 0.65, "r²SCAN": {"site_without_the_guest": {"neighbours": "8 Co at a mean 2.32 Å and 3 Si at a mean 2.66 Å", "Voronoi_volume_A3": 9.9}, "guest_to_neighbours_A": {"Co": [2.29, 2.33, 2.33, 2.34, 2.35, 2.35, 2.42, 2.43], "Si": [2.73, 2.74, 2.75, 3.32]}, "guest_Voronoi_volume_A3": 10.5, "largest_move_of_the_host_A": 0.27, "guest_Bader_charge_e": -0.28, "segregation_energy_eV": -0.2}}], "lowest_form": {"segregation_energy_eV": {"r²SCAN": -1.44, "PBEsol": -0.79, "RPBE": -1.0}, "agreement": "The methods agree on the sign. In r²SCAN, PBEsol and RPBE the interface binds the guest. They span 0.65 eV, or 45% of the largest."}, "cohesion": {"method": "The cell is parted between its two materials by 13 Å of vacuum, with a dipole correction, and relaxed. The change in the work of separation is the guest's energy on the faces less that in its lowest form at the interface (Rice and Wang's measure), so a positive one strengthens it and a negative one embrittles it. This is ideal brittle parting, with no plasticity, and it matters only as far as the guest gathers there. r²SCAN relaxed 5 of the potential's forms on the faces. The two materials stay joined at the cell's second interface.", "lab_check": "This sort missed its lab check, of the sign of a guest's effect on adhesion. With the guest in the lowest form that counted on either face, r²SCAN (in some cases r²SCAN+rVV10) had the right sign in 12 of 13 cases where it lowers a measured adhesion, and in 6 of 11 where it raises one (3 of 11 before we found values on oxides' faces unsound, and stopped counting them). With the guest kept on the wire's face those were 9 of 13 and 9 of 11. Most of the measurements are loose, and a bare face can be far more reactive than a real one.", "doubts": ["The bare oxygen-rich face is far more reactive than a real one, and the lowest way of pairing its oxygens wasn't searched for.", "Some of these results are doubtful; see the notes after them."], "with_the_guest_on_the_face_of_the_wire": {"form": "in place of Si, in the outermost plane of the face of CoSi", "r²SCAN": {"site_without_the_guest": {"neighbours": "3 Co at a mean 2.38 Å and 1 Si at a mean 2.42 Å"}, "guest_to_neighbours_A": {"Co": [2.3, 2.49, 2.54], "Si": [2.39]}, "largest_move_of_the_host_A": 0.07, "guest_Bader_charge_e": -0.34, "change_in_work_function_eV": -0.05, "segregation_energy_eV": -2.57}, "change_in_work_of_separation_eV_per_guest": {"r²SCAN": -1.13, "PBEsol": -1.38, "RPBE": -1.27}, "at_this_coverage": {"r²SCAN": {"J_m2": -0.12, "percent_of_the_clean_work": -2.4}}, "agreement": "The methods agree on the sign. In r²SCAN, PBEsol and RPBE it lowers the work of this parting, which may not be the easiest. They span 0.25 eV, or 18% of the largest."}, "with_the_guest_on_the_face_of_the_other_material": "No value is given. That parting may be the easier one.", "notes_on_the_results": {"doubts": ["In r²SCAN, PBEsol and RPBE, on the faces, the cell without the guest is magnetic, and the guest can change its moments.", "The clean CoSi parts more easily within itself, so this isn't where the joint would break, and its own atoms may also gain by staying on the other face.", "So its faces are metastable, and the value of a guest that disturbs them is unsure by up to about 1.7 eV."]}}, "structure": {"about": "The lowest form at the interface, relaxed in r²SCAN, in Å, from the guest outwards. The interface is normal to z.", "cell": [[8.764, 0.0, 0.0], [-4.382, 17.529, 0.0], [0.449, 0.479, 22.386]], "atoms": "As 0.00 0.00 0.00; Co -0.79 -2.19 -0.06; Co -2.10 -0.06 -1.01; Co 0.11 -0.99 -2.19; Co 1.24 2.00 -0.64; Co 2.32 -0.17 -0.90; Si -0.71 1.29 -2.17; Si 1.40 -2.33 -0.76; O 1.21 1.38 2.35; O -1.16 -2.40 1.82; Si -0.45 3.35 0.23; Si 2.66 1.43 1.65; Co 1.37 1.15 -3.11; O -0.73 3.03 1.83; Si -2.96 2.03 -0.73; Si 0.01 2.22 3.02; Si -2.92 -2.31 -0.85; Si -2.15 -0.97 -3.07; Si 2.25 -0.98 -3.03; Si -0.73 -3.12 -2.26; O -0.92 1.16 3.76; Co 0.04 3.45 -2.12; Co 3.57 1.99 -0.13; Si -0.16 -3.15 2.76; Si -4.22 -0.06 -0.04; O 0.95 -2.24 3.51; Co 3.54 -2.41 0.03; Si 3.57 1.20 -2.23; Si 0.08 -4.41 0.01; Si 0.03 -0.12 -4.42; Co -3.06 1.19 -3.09; O 0.78 -4.15 1.72; O 3.49 0.76 2.88; Co 1.40 -3.20 -3.10; O -3.08 -0.27 3.69; Si 2.46 -3.97 1.25; O 4.53 -1.05 1.38; Co -2.16 4.30 -0.83; Co -0.82 2.12 -4.34; Co -2.03 -4.39 -0.95; Si 2.22 3.39 -2.80; Co 2.46 4.28 -0.59; Co -0.80 -2.27 -4.40; Si -2.17 3.43 -2.98; Co 4.48 -1.04 -2.15; Si -2.02 0.43 4.67; Co 2.29 -4.48 -0.90; O 0.68 3.23 4.08; Si 4.32 -0.61 2.95; Si 3.61 -3.16 -2.25; Co -3.00 -3.22 -3.12; O 3.52 -1.76 3.74; Si 2.15 -2.05 4.57; Co 0.30 5.50 -0.40; Si -4.10 3.80 0.49; Co -2.10 -0.09 -5.29; O -0.84 -4.17 3.81; Co 2.29 -0.05 -5.29; O -1.42 -0.78 5.54; Si 1.41 2.06 -5.21; Co 0.15 -5.33 -2.25; O -3.79 3.85 2.12; Co -4.30 3.36 -2.16; O 1.81 -0.81 5.53; Si 1.44 -2.33 -5.24; Co 3.51 2.14 -4.32; Si -0.83 5.55 -2.35; O 3.10 -4.53 2.64; Co 3.57 -2.28 -4.38; Si 0.07 4.26 -4.37; O 0.76 5.77 1.95; Si -4.33 -0.14 -4.41; O 2.42 1.76 5.49; Si 2.21 5.75 1.13; Si 2.03 3.23 4.97; Si 0.08 -4.50 -4.44; Si -2.94 2.07 -5.20; Si 4.60 -4.39 -0.26; O 3.27 3.76 4.09; O -2.67 1.54 5.67; Si -2.95 -2.34 -5.24; Co 1.37 5.58 -3.00; Si -2.10 -5.37 -2.99; Co -1.03 -6.43 -0.34; Si 2.27 -5.37 -3.06; Co 0.14 -0.99 -6.55; Si 2.06 0.50 6.43; Si -0.79 1.24 -6.65; O 2.35 -3.39 5.43; Si 1.27 -6.67 -0.66; O -1.85 4.03 5.28; Si -2.06 -4.54 4.80; Si -2.08 6.65 -0.59; Co -3.05 5.60 -3.01; O -2.32 -3.30 5.80; Co -2.09 4.31 -5.24; Si -2.03 -1.90 6.54; Co 2.30 4.29 -5.23; Co -4.16 5.91 -0.33; Co -2.05 -4.48 -5.33; O -1.05 6.12 3.78; O 0.71 0.86 7.23; Co 2.32 -4.47 -5.31; Co 2.31 6.92 -0.73; Co 0.13 3.37 -6.52; Si -4.60 4.75 3.19; Co 4.52 -5.39 -2.23; Si -0.76 -3.14 -6.65; Si -2.33 2.95 6.40; Si -2.49 -6.92 1.23; Si -4.33 4.27 -4.35; Si 0.05 6.89 2.91; Co 3.61 -6.60 0.03; Si 3.61 1.24 -6.60; Si -2.16 5.54 4.79; Si 4.20 -5.58 3.16; O 1.72 4.21 6.21; Co 1.35 1.18 -7.52; Si 4.45 -4.53 -4.43; O -3.59 5.60 4.08; Si -2.16 -0.95 -7.44; Co -4.26 -1.00 -6.54; Si 2.27 -0.93 -7.48; Co -0.83 6.53 -4.34; O -1.72 -7.23 2.65; Si -0.78 -7.58 -2.21; Co 0.08 7.73 -1.97; Si -5.24 5.59 -2.23; O 0.88 -7.17 3.42; Co -0.82 -6.64 -4.38; O -3.44 -1.39 7.13; O -0.95 -2.10 7.71; O -1.13 2.76 7.48; Co -3.01 1.23 -7.40; O 4.85 -6.24 1.80; O 3.27 0.24 7.46; Si 1.99 -4.57 6.48; Si 3.63 -3.13 -6.64; O 5.33 -4.81 3.99; Co 1.39 -3.18 -7.46; O -0.53 7.99 1.87; O -1.65 -5.89 5.57; Co 1.35 -7.57 -3.09; Si 1.43 6.46 -5.13; O -5.53 5.81 2.40; O 1.66 -5.94 5.69; Si -2.15 3.41 -7.41; O 0.66 -4.18 7.31; Si -0.05 1.84 8.26; Si 2.24 3.46 -7.39; Co -4.28 3.38 -6.48; Co 0.16 -5.39 -6.55; Si -0.26 8.53 0.32; O 3.46 -6.74 3.98; Si 1.46 -6.70 -5.22; Si -0.36 -8.10 2.92; Si 2.25 7.83 -2.86; O 1.10 7.64 3.87; Si -2.14 7.83 -2.96; Co -3.01 -3.19 -7.47; Si -0.78 5.63 -6.54; Si 3.74 -7.52 -2.14; Si 2.00 -7.08 4.60; O -3.69 3.46 7.12; Co 3.60 -6.68 -4.34; Si -2.97 6.45 -5.17; Si 0.08 -0.12 -8.87; Si 0.06 -3.16 8.41; Co 2.29 -8.66 -0.93; Co -0.82 -2.26 -8.74; Si 2.12 5.64 6.83; Co -0.71 2.18 -8.82; O 2.68 6.63 5.70; Co -4.29 7.81 -2.06; O -2.28 6.46 6.10; Co 1.37 5.61 -7.34; Si 4.40 -0.62 8.21; O -0.84 0.90 9.31; Co -5.21 6.51 -4.32; O 3.27 -4.69 7.46; Si -2.15 -5.33 -7.50; Si 2.29 -5.30 -7.50; O 1.25 -2.35 9.10; O 1.03 2.75 9.05; Co 3.48 2.11 -8.65; Co 4.52 -5.39 -6.57; Si 2.30 7.97 4.89; Si 0.04 8.63 -4.33; O -3.44 0.43 9.03; Co -2.06 0.11 -9.46; Co 3.66 -2.19 -8.74; Co -3.03 5.60 -7.39; Si 0.08 4.36 -8.75; O 0.79 6.30 7.45; O -4.39 8.61 1.57; Si -4.30 -0.04 -8.83; Si -2.19 -6.98 6.64; Si -4.98 8.58 0.01; Si 1.36 -2.24 -9.60; Si 0.09 -4.50 -8.94; Si -0.75 -7.52 -6.62; Co 5.80 -7.60 -3.11; Si -5.15 5.63 -6.56; Co 2.33 -0.10 -9.81; O 3.76 -1.66 9.24; Co 0.15 7.77 -6.47; Si 1.38 2.35 -9.78; Co 6.01 -8.21 -0.57; O 2.08 -8.53 5.30; Si 5.81 -6.70 -5.23; O -0.84 -3.98 9.48; Si -2.26 0.77 10.05; Si -4.38 4.25 8.36; Co -2.06 -8.81 -5.24; O 3.63 3.16 9.31; Co 2.31 -8.82 -5.26; Si -4.33 8.62 -4.35; Co -2.07 4.44 -9.38; O -1.01 -7.24 7.69; Si -2.41 8.00 6.55; Si -2.94 -2.08 -9.99; Si 3.62 -7.51 -6.63; Si 2.52 -2.26 10.11; O -5.11 8.41 4.12; Co 2.28 4.43 -9.46; Si -4.30 4.21 -8.86; Co 1.40 -7.53 -7.49; Si 2.25 2.95 10.10; Co -2.10 -4.36 -9.63; Co 2.30 -4.29 -9.63; Co -0.80 6.51 -8.60; Si 4.43 -4.50 -8.83; Si 4.35 -5.50 8.35; O -3.21 5.03 9.14; Co -0.76 -6.64 -8.67; Co -4.24 7.78 -6.50; Si -2.14 7.84 -7.41; O -5.48 5.34 7.91; Si -2.15 2.54 -10.50; O 5.26 -6.39 7.35; Si -0.10 7.32 8.33; O -1.12 8.25 7.49; Si -2.28 -4.09 10.18; O -2.58 2.19 10.77; O -0.93 6.38 9.32; O 1.77 1.26 -11.13; O 1.64 -1.58 -11.15; O 5.34 -4.45 9.12; O -2.54 -0.84 -11.17; O -3.82 8.17 7.31; Co 3.64 -6.66 -8.80; O -2.55 -2.81 11.15; Si 1.49 6.56 -9.67; O 1.28 -7.55 8.96; Si -2.13 5.67 10.12; O 2.84 -3.61 10.87; Si 1.46 -6.52 -9.73; Si -0.02 -8.30 8.40; O 1.49 3.61 -11.16; O -1.44 4.45 11.00; O 3.62 -6.44 9.40; O 6.20 -8.37 5.88; Co -5.15 6.52 -8.62; Co 5.77 -7.53 -7.44; Si -2.96 6.57 -9.68; Si 0.07 8.57 -8.74; O 0.91 8.40 8.97; Si -6.49 7.83 -7.38; Si 0.09 -8.89 -8.91; Si 2.36 -7.19 10.10; O -2.53 -5.72 -11.03; O 1.54 -6.15 11.05; Co -2.09 -8.78 -9.41; Co 2.31 -8.79 -9.57; O -2.84 6.72 11.11; O 1.74 7.15 11.07; Si 1.99 8.46 10.15; Si 5.55 -6.99 -10.13; O -5.27 8.45 9.53; O 2.91 -8.42 10.97; O 6.19 -7.70 11.03"}, "notes_on_the_results": {"doubts": ["r²SCAN gives CoSi moments here that are probably that functional's error, and which have moved its values at such interfaces by up to about 30%. So the other methods are the better guide.", "A form that counts at the interface moves three or more of the host's atoms by over 0.6 Å in this narrow cell, so its energy may depend on the coverage. ", "In r²SCAN, PBEsol and RPBE, at the interface, the cell without the guest is magnetic, which may be an artefact."]}, "run_times": ["relaxations with the learned potential PET-MAD, which propose the guest's sites, 3 runs (128 to 281 atoms): 115 to 1,242 s each on 16 vCPUs (AMD EPYC, Intel Xeon).", "r²SCAN relaxation, 2 runs (128 atoms): 108 to 181 s each on 8 vCPUs (AMD EPYC).", "r²SCAN single point, with a search for lower electronic states, in the DFT code, 18 runs (128 to 281 atoms): 33 to 675 s each on one H200.", "PBEsol stresses of the perfect crystal, for its lattice, in the DFT code (8 atoms): 11 s on 16 vCPUs (AMD EPYC).", "PBEsol single point, with a search for lower electronic states, in the DFT code (128 atoms): 410 s on 16 vCPUs (AMD EPYC).", "PBEsol single point, with a search for lower electronic states, in the DFT code, 2 runs (128 to 281 atoms): 22 to 103 s each on one H200.", "RPBE stresses of the perfect crystal, for its lattice, in the DFT code (8 atoms): 11 s on 16 vCPUs (AMD EPYC).", "RPBE single point, with a search for lower electronic states, in the DFT code (128 atoms): 263 s on 16 vCPUs (AMD EPYC).", "RPBE single point, with a search for lower electronic states, in the DFT code, 4 runs (128 to 281 atoms): 27 to 129 s each on one H100.", "r²SCAN relaxation, 9 runs (281 atoms): 24 to 123 s each on one H200.", "r²SCAN relaxation, 10 runs (281 atoms): 324 to 11,277 s each on 16 vCPUs (AMD EPYC, Intel Xeon, Intel Xeon Platinum 8259CL).", "r²SCAN relaxation, in which at least one calculation stopped for want of memory: 3,009 s on 16 vCPUs (AMD EPYC).", "r²SCAN single point, with a search for lower electronic states, in the DFT code, 4 runs (281 atoms): 82 to 238 s each on one H100.", "PBEsol single point, with a search for lower electronic states, in the DFT code, 4 runs (281 atoms): 58 to 109 s each on one H100.", "RPBE single point, with a search for lower electronic states, in the DFT code, 2 runs (281 atoms): 36 to 115 s each on one H200.", "r²SCAN relaxation, 7 runs (281 atoms): 66 to 155 s each on one H100."]}